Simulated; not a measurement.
{"formula": "Ga3AlAs4", "space_group": "P-43m", "property": "a dopant's or impurity's charge states, levels and formation energy", "of": {"defect": "Co on Al's site"}, "series": ["Guests on Al's site in Ga3AlAs4 (P-43m)", "Co on Al's site in different crystals"], "results": {"r²SCAN": {"method": {"name": "r²SCAN supercell at one k-point, searched from several starting structures in PBEsol, corrected for its size, and set against HSE06's band edges", "program": "VASP 6.6.1 for the supercells and the alignment of the band edges, and our DFT code for the host's permittivities, gap in HSE06 and competing phases, with our own scripts for the search, the relaxations and the size correction", "known_error": "As it's run here, against 45 measured levels of 3d metals on a site (19 in Si or Ge), this method was 0.21 eV off on average, or 17% of the gap (101% at worst), and mostly too high, where guessing mid-gap is 24% off. Any that it didn't find in the gap (8) count as at its edge. That missed our pass mark, since it often mistook the change from one guest to another. As it's run here, 30 levels of 3d metals were 0.19 eV from measured ones on average, or 22% of their mean depth, and mostly too high. Any that it didn't find in the gap (1) count as at its edge. The tests of the method as it's run here weren't blind: the calculation, and our rules for which values count, were refined after results on those cases had been seen, though nothing was fitted to them. With earlier builds and no larger supercell, a blind test passed our mark on 28 levels of Ti to Cu, nearly all in tetrahedral semiconductors, whose depths were 0.18 eV from measured ones on average (21% of the mean depth), though both in gaps of over 3.5 eV were 0.8 eV too high. Formation energies were checked only for 8 interstitial 3d metals in Si, and were 0.43 eV (16%) from measured ones on average, and mostly too low.", "formation_energies": "They are VASP's, all shifted by under 0.01 eV, which is our DFT code's difference from it on single points at a charge of −1, each with its own elements. That is because VASP's PAW files here are lighter."}, "values": {"host_band_gap_in_HSE06_eV": 1.67, "stable_charges": [0, -1], "transition_levels": [{"charges": "0/-1", "above_valence_band_eV": 0.15, "below_conduction_band_eV": 1.52}], "formation_energy_with_fermi_level_at_valence_band_top_eV": {"+2": 2.19, "0": 1.64, "-1": 1.79, "-2": 3.49, "-3": 6.08}, "formation_energy_with_fermi_level_in_mid_gap_eV": 0.96, "growth_for_these_energies": {"favours_the_defect": "most", "chemical_potentials_from_elements_at_0_K_eV": {"Co": -0.19, "Al": -0.92}, "in_equilibrium_with": ["solid CoAs₂ from the Materials Project", "solid CoAl from the Materials Project", "solid AlAs from the Materials Project"]}, "unpaired_electrons": {"0": 2, "-1": 3}}, "bader_charges": {"method": "Bader's partition of r²SCAN's density in our DFT code, on VASP's structures and spins, in units of e. They are usually much smaller than formal charges.", "by_the_cell's_charge": {"0": {"guest": 0.47, "atom_that_it_replaces": 2.1, "nearest_neighbours": [{"element": "As", "count": 4, "mean_charge": -0.68, "in_the_perfect_crystal": -1.1}]}, "−1": {"guest": 0.54, "atom_that_it_replaces": 2.1, "nearest_neighbours": [{"element": "As", "count": 4, "mean_charge": -0.75, "in_the_perfect_crystal": -1.1}]}}}, "second_code": {"method": "Our DFT code repeated the stable states in r²SCAN as single points on VASP's structures and spins, with its own PAW files and its own energies of the elements. It then searched each for a lower electronic state, with the spin free and the atoms held. The structures, the band edges, any change in a larger supercell and any hydrogen-like estimate are taken from the first calculation, so those aren't checked.", "levels_above_valence_band": {"(0/−1)": {"VASP_eV": 0.15, "dft_eV": 0.14, "difference_as_percent_of_the_gap": -0.9}}, "formation_energy_from_the_elements_in_mid_gap": {"VASP_eV": 1.69, "dft_eV": 1.69, "difference_as_percent": -0.1}, "search_by_charge": {"0": "It found no state more than 0.05 eV lower.", "−1": "It found no state more than 0.05 eV lower."}}}, "HSE06": {"method": {"name": "HSE06 supercell at one k-point, with the atoms relaxed from where r²SCAN left them after a search in PBEsol, and corrected for its size", "program": "Our DFT code, after the semilocal runs in VASP 6.6.1, with our own scripts for the search, the relaxations and the size correction", "known_error": "As it's run here, against 45 measured levels of 3d metals on a site (19 in Si or Ge), this method was 0.18 eV off on average, or 16% of the gap (101% at worst), where guessing mid-gap is 24% off. Any that it didn't find in the gap (7) count as at its edge. That missed our pass mark, since it often mistook the change from one guest to another. As it's run here, 30 levels of 3d metals were 0.18 eV from measured ones on average, or 21% of their mean depth. Any that it didn't find in the gap (5) count as at its edge. The tests of the method as it's run here weren't blind: the calculation, and our rules for which values count, were refined after results on those cases had been seen, though nothing was fitted to them."}, "values": {"host_band_gap_eV": 1.67, "stable_charges": [0, -1], "further_charges_may_be_stable": true, "transition_levels": [{"charges": "0/-1", "above_valence_band_eV": null, "below_conduction_band_eV": null}]}}, "DD-RSH-CAM": {"method": {"name": "DD-RSH-CAM supercell at one k-point, with the atoms relaxed from where r²SCAN left them after a search in PBEsol, and corrected for its size", "program": "Our DFT code, after the semilocal runs in VASP 6.6.1, with our own scripts for the search, the relaxations and the size correction", "known_error": "As it's run here, against 42 measured levels of 3d metals on a site (19 in Si or Ge), this method was 0.23 eV off on average, or 19% of the gap (89% at worst), where guessing mid-gap is 24% off. Any that it didn't find in the gap (7) count as at its edge. That missed our pass mark, since it often mistook the change from one guest to another. It gave no value for 3 more. As it's run here, 27 levels of 3d metals were 0.44 eV from measured ones on average, or 51% of their mean depth. We count that as a miss. Any that it didn't find in the gap (7) count as at its edge. It gave no value for 3 more, which may be the harder ones. The tests of the method as it's run here weren't blind: the calculation, and our rules for which values count, were refined after results on those cases had been seen, though nothing was fitted to them."}, "values": {"host_band_gap_eV": 1.89, "stable_charges": [0, -1], "further_charges_may_be_stable": true, "transition_levels": [{"charges": "0/-1", "above_valence_band_eV": null, "below_conduction_band_eV": null}]}}}, "formation_energy_from_the_elements_in_mid_gap": {"about": "The guest comes from its element at 0 K, and any atom that it replaces returns to its own, so no compound limits their chemical potentials. The Fermi level is in the middle of HSE06's gap, and each method has its own lowest charge there. The elements have r²SCAN's structures and magnetic orders in each method, but for weak moments and moves worth under 0.05 eV, and any change that r²SCAN found in a larger supercell is added in each. Unless it's noted otherwise, the r²SCAN and rev-vdW-DF2 values are VASP's, shifted by our DFT code's difference from it on single points in r²SCAN. The HSE06 value comes from the same code and supercells as its levels, with no dispersion forces. The rev-vdW-DF2 value comes from single points in VASP on r²SCAN's structures and spins, at each charge within 0.5 eV of the lowest in r²SCAN. HSE06's and rev-vdW-DF2's formation energies haven't been checked against measurements.", "r²SCAN": {"program": "VASP, shifted towards our DFT code", "charge": -1, "energy_eV": 1.69}, "HSE06": {"no_value": "It isn't settled in this method."}, "rev-vdW-DF2": {"program": "VASP, shifted towards our DFT code", "charge": -1, "energy_eV": 1.99}, "agreement": {"on_the_sign": "they agree", "spread_eV": 0.3, "spread_as_percent_of_the_mean_size": 16}}, "explaining_quantities": {"about": "These are for the first supercell, and the charges that came out stable, except those whose energy is only an estimate. Each functional relaxes from the last one's structure, and stops once it's predicted to gain under 8 meV more (16 in r²SCAN, after its first step), so distances may be a few hundredths of an Å off its own minimum, or still the last one's. One k-point can split bonds that should be equal, by as much as 6% for a soft centre in a narrow gap, and so a splitting of that size doesn't show a real distortion. A guest's move off its site may be false too. Orbitals are Kohn–Sham ones at the supercell's one k-point, which misses the band edges, and count from that functional's own valence-band top with no correction for the cell's charge, so they aren't transition levels. The nearest atoms needn't all be bonded.", "host_band_edges_on_r²SCAN's_structure_with_the_mean_potentials_aligned": {"r²SCAN": {"valence_band_top_eV": 0.0, "conduction_band_bottom_eV": 1.28}, "HSE06": {"valence_band_top_eV": -0.18, "conduction_band_bottom_eV": 1.49}}, "host_static_permittivity_in_r²SCAN_principal_values": [12.6, 12.6, 12.6], "r²SCAN": {"moments_and_shares": "within VASP's atomic spheres", "nearest_atoms_of_the_replaced_atom_Å": {"As": [2.45, 2.45, 2.45, 2.45]}, "by_charge": {"0": {"nearest_atoms_Å": {"As": [2.34, 2.34, 2.34, 2.34]}, "guest_off_its_site_Å": 0.0, "largest_move_of_a_host_atom_Å": 0.13, "the_cell's_moment_μB": 2, "moment_on_the_guest_μB": 1.81, "highest_filled_orbital": {"eV": -0.24, "percent_on_the_guest": 21}, "lowest_empty_orbital": {"eV": 0.01, "percent_on_the_guest": 30}}, "-1": {"nearest_atoms_Å": {"As": [2.37, 2.37, 2.37, 2.37]}, "guest_off_its_site_Å": 0.0, "largest_move_of_a_host_atom_Å": 0.08, "the_cell's_moment_μB": 3, "moment_on_the_guest_μB": 2.22, "highest_filled_orbital": {"eV": -0.18, "percent_on_the_guest": 23}, "lowest_empty_orbital": {"eV": 1.38, "percent_on_the_guest": 72}}}}, "HSE06": {"moments_and_shares": "Hirshfeld's and Voronoi's, in our DFT code", "nearest_atoms_of_the_replaced_atom_Å": {"As": [2.45, 2.45, 2.45, 2.45]}, "by_charge": {"-1": {"is_settled": false, "nearest_atoms_Å": {"As": [2.42, 2.42, 2.42, 2.42]}, "guest_off_its_site_Å": 0.0, "largest_move_of_a_host_atom_Å": 0.04, "the_cell's_moment_μB": 3, "moment_on_the_guest_μB": 2.52, "highest_filled_orbital": {"eV": -0.36, "percent_on_the_guest": 8}, "lowest_empty_orbital": {"eV": 2.2, "percent_on_the_guest": 28}}}}, "DD-RSH-CAM": {"moments_and_shares": "Hirshfeld's and Voronoi's, in our DFT code", "nearest_atoms_of_the_replaced_atom_Å": {"As": [2.45, 2.45, 2.45, 2.45]}, "by_charge": {"-1": {"is_settled": false, "nearest_atoms_Å": {"As": [2.46, 2.46, 2.46, 2.46]}, "guest_off_its_site_Å": 0.0, "largest_move_of_a_host_atom_Å": 0.04, "the_cell's_moment_μB": 3, "moment_on_the_guest_μB": 2.8, "highest_filled_orbital": {"eV": -0.4, "percent_on_the_guest": 6}, "lowest_empty_orbital": {"eV": 2.37, "percent_on_the_guest": 3}}}}}, "structure": {"host": {"relaxed_in": "r²SCAN", "relaxed_by": "our DFT code", "cell": {"a": 5.671}, "sites": [["Ga", "3c", 0, 0.5, 0.5], ["Al", "1a", 0, 0, 0], ["As", "4e", 0.2498, 0.2498, 0.2498]], "starting_structure": "an ordered model of a disordered alloy, made by putting other elements into a structure from the Materials Project or the Crystallography Open Database and relaxing it with the learned potential PET-OMat"}, "defect_in_r²SCAN": {"supercell_vectors_Å": [[-5.671, -5.671, 5.671], [-5.671, 5.671, 5.671], [-5.671, 0.0, -11.342]], "the_16_nearest_atoms_from_the_guest_by_charge_Å": {"0": [["As", 1.39, -1.29, -1.38], ["As", 1.38, 1.29, 1.39], ["As", -1.38, 1.3, -1.38], ["As", -1.39, -1.29, 1.38], ["Ga", 0.02, -2.78, 2.8], ["Ga", -2.81, -2.77, -0.01], ["Ga", 2.81, 2.77, -0.01], ["Ga", -2.81, 2.78, 0.0], ["Ga", 0.0, -2.78, -2.81], ["Ga", 0.0, 2.78, 2.81], ["Ga", 0.01, 2.78, -2.81], ["Ga", 2.82, -2.78, 0.0], ["Ga", -2.85, 0.0, -2.86], ["Ga", 2.86, 0.0, 2.85], ["Ga", -2.86, 0.0, 2.86], ["Ga", 2.87, -0.01, -2.86]], "-1": [["As", 1.37, 1.37, 1.37], ["As", -1.37, 1.37, -1.37], ["As", 1.37, -1.37, -1.37], ["As", -1.37, -1.37, 1.37], ["Ga", 0.02, 2.81, 2.81], ["Ga", -2.81, 2.82, -0.02], ["Ga", -0.01, 2.81, -2.81], ["Ga", 2.81, 2.82, 0.01], ["Ga", -2.81, -0.03, 2.82], ["Ga", 2.82, 0.02, 2.81], ["Ga", -2.81, 0.02, -2.82], ["Ga", -0.02, -2.82, 2.81], ["Ga", -2.81, -2.82, 0.02], ["Ga", 2.82, -0.03, -2.82], ["Ga", 0.03, -2.82, -2.82], ["Ga", 2.82, -2.82, -0.03]]}}}, "notes": {"on all the methods": ["Charges from +2 to −4 were calculated, in a supercell of 48 atoms whose images lie 9.8 Å apart. There, at one mean-value k-point, away from Γ, VASP relaxed 58 defect structures with PBEsol, and then, with r²SCAN, the best at each charge that the defect held. A relaxation stops, often at its first step in the second functional, once it is predicted to gain under 4 meV more in the first or 8 meV in the second (16 after its first step), and that gain is counted. One that runs out of steps may have up to 50 meV left. The size correction (after Kumagai and Oba) uses a static permittivity of 12.6. Of the structures in PBEsol, 24 began from random distortions, at charges of +1, 0, −1 and −2. Where PBEsol left other forms near the best there, the lowest few were relaxed in r²SCAN too. That stage found no clearly lower state that is counted.", "With r²SCAN, VASP also ran the states that are stable or nearly so in a larger supercell, of 96 atoms whose images lie 13.9 Å apart, but at a charge of 0, a carrier that was held in the first cell didn't stay localised there by our test, which can be too strict. So they all keep the first cell's energies, of which that state's is less sure than usual.", "An electron that might trap itself beside it wasn't sought.", "Only the nearest neighbours are listed, so longer bonds may be left out.", "Every value leaves out spin–orbit coupling, which in r²SCAN narrows the host's gap by 0.10 eV (8%).", "The host was relaxed with its symmetry kept. On a coarser k-mesh that both codes took, VASP's gap with the supercell's PAW files differs from our DFT code's in HSE06 by −0.017 eV (−1.0%), and in DD-RSH-CAM by −0.084 eV (−4.5%). The conduction-band bottom is set by our DFT code's gap, so depths below it from VASP's cells would change by as much against VASP's own.", "DD-RSH-CAM's share of exact exchange comes from the electronic permittivity in r²SCAN, and wasn't made self-consistent. Fitted to the screening in the random-phase approximation on r²SCAN's bands, its inverse range is 1.20 Å⁻¹.", "The search can still miss a lower structure. In 91 settled defects of a random sample, twelve further random starting structures at each charge that they held lowered the least energy at some Fermi level by over 0.1 eV in 11, in r²SCAN's first supercell. The median of those falls was 0.4 eV (17% of the gap), and the largest 1.9 eV. Counting unstable charges too, 27 of 424 states fell by over 0.1 eV. This record's values include no such further random structures.", "These energies are the first supercell's alone, at one k-point. ", "To scale any error here, 0.1 eV is 6% of this crystal's gap in HSE06. The tests and other runs of ours that the methods' notes cite mostly used earlier builds of the programs."], "on r²SCAN": ["Aligned by the mean electrostatic potential, HSE06's valence-band top lies 0.18 eV below r²SCAN's, and its conduction-band bottom 0.21 eV above r²SCAN's, whose gap is 1.28 eV with the supercell's settings. Unless it is said below, a deep level stays put while those edges move, so its depth changes by that edge's shift.", "No positive state was found to be stable in the gap (though the crossing (+1/0) lies only 0.12 eV inside the valence band).", "At a charge of 0, with two unpaired electrons and 92% of the atoms' spin on one Co, it has 4 As at 2.34 Å, where Al had 4 As at 2.45 Å. At a charge of −1, with three unpaired electrons and 87% of the atoms' spin on one Co, it has 4 As at 2.37 Å, where Al had 4 As at 2.45 Å.", "These energies put the crystal 3 meV per atom above its competing phases of other formulas, which is within the functional's error, so it is taken as level with them, which narrows the chemical potentials' range or fixes them.", "The following capture's numbers are only for information, and aren't settled, since a carrier didn't stay localised in the larger supercell. At a charge of 0 the defect can capture an electron from the conduction-band bottom, which frees 1.52 eV. The atoms then move, by 2.5 amu^½ Å in mass-weighted distance, and give 0.19 eV to phonons, so the emission peaks at 1.33 eV. Of that relaxation, 0.03 eV is the correction for the cell's size, mostly for the ions' polarisation beyond it. The motion and its forces are only those within the cell. By the forces that set off that motion, the phonons' mean energy is 23 meV, and so the Huang–Rhys factor is 8.4. That makes the band 0.15 eV wide at half its height in the cold, and 0.24 eV at 300 K. The two states' parabolas cross 2.3 eV up, which is the classical barrier to capture without light. Any error in HSE06's gap passes into these energies.", "Where Co has a partly filled d or f shell, its levels are less sure, since r²SCAN misplaces such a shell.", "With the Fermi level at the valence-band top, the formation energy is 8.87 eV at a charge of −4. By these runs that charge is never stable, and in a larger cell the defect may not keep it.", "The chemical potentials rest on energies at 0 K in r²SCAN, by our DFT code, of the elements, the host and any competing phases, each relaxed within its symmetry and searched for lower magnetic states in small cells. Those phases were picked from lists of known and predicted crystals by earlier calculations and learned potentials' estimates, so one may have been missed. Unmeasured cells that seem to be only the host with a little of the guest weren't counted."], "on HSE06": ["Our DFT code then relaxed the perfect cell and nine of the defect's structures in HSE06, on the same lattice. The perfect cell's atoms hardly moved. The valence-band top and the gap of 1.67 eV are HSE06's by our DFT code for the crystal's own cell, whose atoms were relaxed likewise, but on a k-mesh and with its symmetry kept. That hardly changed the gap.", "At each structure's end our DFT code searched for a lower electronic state, with the net spin free. The atoms were held in that search, so it can miss a state that is lower only once they have moved. At a charge of +2 the state that counts is that search's, with opposed moments and no net spin, and lies 0.59 eV below the state with no net spin from which the search began, which is part of its gain on relaxing. At a charge of −4 it found a state 0.26 eV lower, with a net moment of 0.0 μB, which isn't counted, since a carrier is in a band or a wide orbital there, which gains too much by exchange with itself in so small a cell.", "As the Fermi level rises through the gap, the defect's charge goes from 0 to −1. (0/−1) isn't settled: at a charge of 0, a further hole may well be held like the one before it, but this method can't show by how much. It isn't known whether the defect can turn positive.", "Counting from the valence-band top, the study from r²SCAN's energies, in the same gap, has (0/−1) at 0.15 eV.", "At a charge of −1, with three unpaired electrons and 84% of the atoms' spin on one Co, it has 4 As at 2.42 Å, where Al had 4 As at 2.45 Å.", "In HSE06 some of the charge is in a band at a charge of −3, so that state is left out.", "The defect's own relaxation in HSE06 gained 0.59 eV at +2, 0.17 eV at +1, 0.10 eV at 0, 0.05 eV at −1, 0.05 eV at −2 and 0.01 eV at −4.", "Where Co has a partly filled d or f shell, its levels are less sure, since its starting structures and spins come from semilocal functionals, and a hybrid too can misplace such a shell.", "These further numbers aren't settled. By HSE06's own states, at +2, +1, 0, −1, −2, −3 and −4, (0/−1) lies 0.09 eV inside the valence band."], "on DD-RSH-CAM": ["Our DFT code then relaxed the perfect cell and ten of the defect's structures in DD-RSH-CAM, on the same lattice. The perfect cell's atoms moved by up to 0.01 Å, which gained 0.01 eV, and the defect's structures were given the same moves beforehand. The valence-band top and the gap of 1.89 eV are DD-RSH-CAM's by our DFT code for the crystal's own cell, whose atoms were relaxed likewise, but on a k-mesh and with its symmetry kept. That widened the gap by 0.01 eV. DD-RSH-CAM's share of exact exchange falls from 100% at short range to 9% at long range, which is the inverse of the crystal's electronic permittivity, and is half way between at 0.4 Å.", "At each structure's end our DFT code searched for a lower electronic state, with the net spin free. The atoms were held in that search, so it can miss a state that is lower only once they have moved. At a charge of +2 the state that counts is that search's, with opposed moments and no net spin, and lies 3.12 eV below the state with no net spin from which the search began, which is part of its gain on relaxing. At a charge of 0 that search, which begins afresh, ended 0.22 eV higher, so it says little of the state that counts. At a charge of −2 it found a state 0.26 eV lower, with a net moment of 2.0 μB, which isn't counted, since a carrier is in a band or a wide orbital there, which gains too much by exchange with itself in so small a cell.", "As the Fermi level rises through the gap, the defect's charge goes from 0 to −1. (0/−1) isn't settled: at a charge of 0, a further hole may well be held like the one before it, but this method can't show by how much. It isn't known whether the defect can turn positive.", "Counting from the valence-band top, the study from r²SCAN's energies, in HSE06's gap of 1.7 eV, has (0/−1) at 0.15 eV. That puts (0/−1) 1.52 eV below HSE06's conduction-band bottom.", "At a charge of −1, with three unpaired electrons and 93% of the atoms' spin on one Co, it has 4 As at 2.46 Å, where Al had 4 As at 2.45 Å.", "In DD-RSH-CAM some of the charge is in a band at a charge of −3 and −4, so those are left out.", "The defect's own relaxation in DD-RSH-CAM gained 3.28 eV at +2, 0.63 eV at +1, 0.40 eV at 0, 0.22 eV at −1 and 0.14 eV at −2.", "Where Co has a partly filled d or f shell, its levels are less sure, since its starting structures and spins come from semilocal functionals, and a hybrid too can misplace such a shell.", "These further numbers aren't settled. By DD-RSH-CAM's own states, at +2, +1, 0, −1, −2, −3 and −4, (0/−1) lies 0.13 eV inside the valence band."]}, "run_times": ["HSE06 single point, with a search for lower states, in our DFT code (48 atoms): 221 s on 8 vCPUs (AMD EPYC).", "HSE06 relaxation, with a search for lower states, in our DFT code, 10 runs (48 atoms): 96 to 2,001 s each on 8 vCPUs (AMD EPYC, Intel Xeon).", "HSE06 band edges of the host in our DFT code, 2 runs (8 atoms): 16 to 22 s each on 16 vCPUs (AMD EPYC, Intel Xeon).", "HSE06 relaxation of the host's own cell in our DFT code (8 atoms): 14 s on 8 vCPUs (AMD EPYC).", "DD-RSH-CAM single point, with a search for lower states, in our DFT code (48 atoms): 241 s on 8 vCPUs (AMD EPYC).", "DD-RSH-CAM relaxation, with a search for lower states, in our DFT code, 11 runs (48 atoms): 134 to 7,546 s each on 8 vCPUs (AMD EPYC, Intel Xeon).", "DD-RSH-CAM band edges of the host in our DFT code, 2 runs (8 atoms): 21 to 25 s each on 16 vCPUs (AMD EPYC, Intel Xeon).", "DD-RSH-CAM relaxation of the host's own cell in our DFT code (8 atoms): 29 s on 8 vCPUs (Intel Xeon).", "HSE06 single point of a reference in our DFT code, 2 runs (1 to 2 atoms): 7 to 239 s each on 8 vCPUs (AMD EPYC).", "r²SCAN single point, with a search for lower states, in our DFT code, 3 runs (48 atoms): 50 to 143 s each on 8 vCPUs (AMD EPYC, Intel Xeon).", "r²SCAN single point of a reference in our DFT code, 2 runs (1 to 2 atoms): 3 to 28 s each on 8 vCPUs (AMD EPYC)."]}